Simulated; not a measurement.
{"formula": "Ru2IrGa3", "space_group": "P4/mmm", "property": "optical response and colour of a metal", "method": {"name": "r²SCAN", "program": "dft", "known_error": "In our tests on 21 metals, its reflectance near 633 nm missed the measured one by 4 percentage points in the median, but by 19 to 28 in copper, TiN and AuAl₂, and in an earlier test by 38 in VN."}, "notes": ["The spectrum is that of independent particles, without local fields or spin–orbit coupling. The free electrons' damping isn't calculated, but taken as 0.1 eV. The transitions between bands are smeared by 0.1 eV, and their lifetimes, which would smooth peaks and dips, are left out.", "A reflectance is a flat surface's at normal incidence, and the colour is that of its mirror reflection in daylight. They and ε are means over polarisations. The film is free-standing and has that mean ε, and the sunlight is AM1.5G. The sphere is far smaller than the wavelength, and a value for a range is a mean over photon energy. The dip is the lowest clear local minimum from 390 to 750 nm, and its place is only rough.", "The lowest plasmon is taken as the first energy at which ε₁ rises through zero with an ε₂ under 2, or under 5 if that zero is sharp. The strongest peak of energy loss can lie far higher. Over 8 eV ε₁ often grazes zero, so the plasmon can be many eV wide, and another zero could have counted. Its energy hasn't been tested against measurement."], "values": {"unscreened_plasma_energy_of_free_electrons_eV": 6.54, "least_unscreened_plasma_energy_over_polarisations_eV": 5.98, "polarisation_of_plasmon_and_onset": "across c", "lowest_plasmon_eV": 19.68, "interband_onset_eV": null, "reflectance_percent": {"450 nm": 42, "550 nm": 38, "633 nm": 35, "650 nm": 35}, "permittivity_at_633_nm": {"ε1": 2.6, "ε2": 8.6}, "dip_in_reflectance": {"wavelength_nm": 660, "reflectance_percent": 35}, "interband_ε2": {"0.5 eV": 37, "0.75 eV": 13, "1 eV": 7.6, "1.25 eV": 6.4, "1.5 eV": 5.7, "2 eV": 8.2, "3 eV": 13, "5 eV": 6.5}, "colour_CIELAB": {"L*": 68, "a*": -2, "b*": -5, "C*": 5}, "sunlight_absorbed_by_an_opaque_piece_percent": 41, "daylight_through_a_10_nm_film_percent": 39, "width_of_hyperbolic_range_eV": 0.0, "absorption_of_a_small_sphere_in_water_um2_per_um3": {"400 to 700 nm": 16, "700 to 1350 nm": 11}, "mean_interband_ε2_from_800_to_2500_nm": 11}, "structure": {"cell": {"a": 2.998, "c": 9.051}, "sites": [["Ru", "2g", 0, 0, 0.3336], ["Ir", "1a", 0, 0, 0], ["Ga", "1d", 0.5, 0.5, 0.5], ["Ga", "2h", 0.5, 0.5, 0.1728]], "relaxed_in": "r²SCAN", "starting_structure": "a calculated one from the Alexandria database"}, "ground_state": {"method": "r²SCAN", "program": "dft", "energy_above_hull_meV_per_atom": 20, "magnetic_order": "none"}, "notes_on_the_results": {"notes": ["The free electrons' plasma energy is 6.54 eV (6.8 across c and 6.0 along c). The plasmon is given for light polarised across c, where the crystal conducts best. That polarisation's ε₁ first rises through zero at 1.78 eV, but with an ε₂ of 8.2 that is too damped to count as a plasmon. The lowest zero that is sharp, or has little loss, is the plasmon at 19.68 eV.", "Up to 8 eV, the mean ε₂ of the transitions between bands has a local peak of 13 at 2.9 eV. For light polarised across c, the ε₂ of the transitions between bands is already over 1 at 0.3 eV, the lowest energy that is looked at, so no onset is given. A clear window, in which it stays under 1 just above the plasmon, is looked for only where the plasmon lies under 5 eV.", "At 633 nm, depending on the polarisation, it reflects 37% across c and 30% along c, a contrast of 8 points by the unrounded values.", "Between 0.5 and 5 eV, a small sphere of it in water absorbs with its most prominent peak at 1.67 eV, where its cross-section for each volume is 27 μm² per μm³ and ε is −3.4 + 5.2i for the polarisation that absorbs most. By 5 eV that cross-section has risen further, to 57. The sphere's plasmon needs ε₁ near −3.5 and a small ε₂.", "From 4.23 eV to 4.77 eV, ε₁ is negative for one polarisation and positive for another. But to count as hyperbolic it has to be larger in size than ε₂ in both, and no such range is 0.05 eV wide. Within that stretch it comes nearest at 4.36 eV, where ε is 0.99 + 9.1i across c and −1.9 + 11i along c."]}, "run_times": {"this_property": ["r²SCAN single point with independent-particle optics (6 atoms, 726 k-points, 363-point k-mesh for the optics, 86 bands, k·p interpolation between the k-points): 37 s on 4 vCPUs (AMD EPYC)."]}}